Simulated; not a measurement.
{"formula": "B6P", "space_group": "R-3m", "property": "the band gap in LAK, TASK, mTASK or HLE17, semilocal stand-ins for a hybrid", "method": {"name": "a meta-GGA made for gaps, starting from the crystal as relaxed in r²SCAN", "program": "VASP 6.6.1", "settings": {"functional": "mTASK"}, "run_in": "mTASK", "in_general": "Each meta-GGA is self-consistent on the ground state's structure and magnetic order, without spin–orbit coupling. Against measured gaps, our mean signed errors for s–p semiconductors and for insulators over 4.5 eV were: TASK +0.1 and −0.5 eV, mTASK +0.4 and +0.5, LAK −0.2 and −2.4, HLE17 −0.3 and −1.7, and r²SCAN −0.6 and −2.5. All were low for oxides with empty d shells, and TASK averaged −0.7 in oxides and fluorides. VASP gives the levels, and our own scripts find the band edges. Any check in GPAW calls Libxc through a wrapper of our own for LAK and HLE17, and makes some of its PAW files afresh."}, "values": {"band_gap_in_mTASK_in_eV": 2.96, "excess_of_the_least_direct_gap_over_the_band_gap_in_mTASK_in_eV": 0.22}, "structure": {"cell": {"a": 5.98, "c": 11.829}, "sites": [["B", "18h", 0.1046, 0.8954, 0.3826], ["B", "18h", 0.1555, 0.8445, 0.5284], ["P", "6c", 0, 0, 0.0949]], "relaxed_in": "r²SCAN", "starting_structure": "a calculated one from the Materials Project"}, "notes_on_the_results": {"notes": ["Band gap in mTASK, by VASP, on the structure that r²SCAN gave: 2.96 eV, indirect, from the zone-boundary point k = (0, 0, 1.5) to the zone-boundary point k = (0.5, 0, 0.5). The least direct gap is 3.18 eV, at the zone-boundary point k = (0.5, 0, 0.5). Here k is in the reciprocal axes of the conventional cell.", "Band gap in r²SCAN itself, by our DFT code in the ground state: 2.67 eV, indirect, from the zone-boundary point k = (0, 0, 1.5) to the zone-boundary point k = (0.5, 0, 0.5)."]}, "run_times": {"this_calculation": ["VASP, mTASK ground state and band-edge search (14 atoms, 80 k-points): 93 s on 16 vCPUs (AMD EPYC)."]}}